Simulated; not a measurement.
{"title": "First ligand exchange, on α-cristobalite SiO₂(101) with 4.9 single silanols per nm²: SiH₃(NMe₂) binds at O–H and loses NMe₂ as HNMe₂", "sort": "first ligand exchange", "process": "Steps of this sort occur in a precursor's half-cycle of atomic layer deposition. These molecules and this surface are one of many combinations that were calculated for comparison, and need not be a working process.", "equation": "O–H* + SiH₃(NMe₂) → O–SiH₃* + HNMe₂", "notation": "A star marks what is bound to the surface. NMe₂ is dimethylamido.", "surface": "α-cristobalite SiO₂(101) with 4.9 single silanols per nm²", "molecules": ["SiH₃(NMe₂), (dimethylamino)silane", "HNMe₂, dimethylamine"], "series": [{"series": "on several surfaces: SiH₃(NMe₂) binds at X–H and loses NMe₂ as HNMe₂", "what_changes": "the surface", "here": "α-cristobalite SiO₂(101) with 4.9 single silanols per nm²"}, {"series": "on α-cristobalite SiO₂(101) with 4.9 single silanols per nm²: SiH₃L binds at O–H and loses L as HL", "what_changes": "the ligand L", "here": "NMe₂"}, {"series": "on α-cristobalite SiO₂(101) with 4.9 single silanols per nm²: a precursor of Si binds at O–H and loses NMe₂ as HNMe₂", "what_changes": "the rest of the precursor", "here": "SiH₃(NMe₂)"}, {"series": "on α-cristobalite SiO₂(101) with 4.9 single silanols per nm²: SiH₃(NMe₂) binds at O–H and loses L as HL", "what_changes": "which ligand L reacts", "here": "NMe₂"}], "method": {"slab": "The slab was cut from the bulk crystal, with two sheets of tetrahedra. Its lowest layers are held at the bulk's places, and their cut bonds are capped with H. Its top was annealed with the learned potential PET-MAD-S 1.6, and r²SCAN+rVV10 then chose among several forms. The cell has r²SCAN+rVV10's own lattice constants. For this record DFT relaxed all but the 40 held atoms of the slab's 112 (Si₃₂H₁₆O₆₄), in a periodic cell of 12.86 by 12.86 Å at 99° (1.63 nm²) that is 25 Å high. Any DFT that went into making the slab beforehand, as for its lattice constants, was done in our DFT code, another plane-wave PAW code.", "dft": "Plane-wave PAW DFT in VASP 6.6.1, with a cutoff of 500 eV, the Γ point alone, Gaussian smearing of 0.01 eV and a dipole correction. Each gas is one molecule in a box, at the same cutoff. The PAW datasets are VASP's C_GW_new, H_GW, N_GW_new, O_GW_new and Si, whose projectors are applied in real space on slabs. Structures were converged on r²SCAN+rVV10's own forces, to 0.03 eV/Å unless a doubt says otherwise, by our optimiser, in which a learned potential only chooses the next point. Each energy is then a single point from a fresh start, with its total moment held at a whole number. Where a closed shell on a slab had orbitals that polarise easily, or a narrow gap, a start with opposed moments was tried too, and a triplet if that won, if the gap was narrow or, in r²SCAN+rVV10, if one atom had filled and empty levels close together. A molecule with a small gap was tried at other total moments. Other methods began from r²SCAN+rVV10's moments, and on a slab kept an open shell's total. The lowest state is given, and that search can miss a lower one. The values in HSE06-D3(BJ), rev-vdW-DF2 and RPBE are such single points on r²SCAN+rVV10's structures, and not those methods' own minima or saddles. RPBE has no dispersion term, so can put a state that dispersion binds, as it does a large adsorbed molecule, far too high. Short launches in RPBE start each run, seed its spins, and print the charges of r²SCAN+rVV10's orbitals, which they then hold still. Their energies and forces, of which VASP can warn, aren't used.", "search": "Paths were searched with the potential PET-MAD (PET-MAD-S 1.6, learned from r²SCAN without spin), with D3(BJ) added. From 4 choices of reacting atoms it relaxed 224 poses with the bonds half made, tried to climb from 32 of them to saddles, and drove the bonds from 20 other starts, and found 47 paths, repeats included. The choices were of these sorts: at an OH bonded to one Si, with that group's own hydrogen; at an OH bonded to one Si, whose proton is passed on by an OH bonded to one Si. A second learned potential made 172 further searches for saddles and relaxed 200 poses of the adsorbed gas. The path that is given began as the second potential's proposal. 9 of the lowest paths were then tried in DFT. The record gives one that runs downhill from the gas if there is one, and otherwise the lowest, preferring those without side reactions. Each saddle has a negative curvature in DFT, and was followed down on both sides. A lower path, or another reaction altogether, may exist. Any barrier between the gas and the path's start wasn't searched for in DFT.", "clusters": "A value “on a cluster” is the slab's in HSE06-D3(BJ), plus the named method's less HSE06-D3(BJ)'s on C2H13NOSi2, which is cut from each structure around the reacting atoms, with H on its 3 cut bonds. A gas is its own cluster. Those runs are PySCF's, all-electron and scalar-relativistic (X2C), with density fitting and no counterpoise correction. The functionals are in x2c-TZVPPall with added diffuse functions, and the VV10 and rVV10 terms are evaluated on densities that were converged without them. CCSD(T) is on restricted Hartree–Fock orbitals in x2c-TZVPPall, with a frozen core, and without the empty natural orbitals that MP2 and HSE06 hardly fill. MP2 adds those orbitals and the step to x2c-QZVPPall with diffuse functions, without extrapolating. Whatever the cluster leaves out, such as most of a molecule's binding by dispersion, stays the hybrid's. As a test of the cut, the change from r²SCAN+rVV10 to HSE06-D3(BJ) in the barrier differs by 0.00 eV between cluster and slab, or 0% of that value. In six other cases, ωB97M-V's values on a cluster lay a mean 0.07 eV (6%) from its values on the whole slab in our DFT code, mostly binding more, and 0.19 eV (25%) for one adsorption.", "zero_point_terms": "They are harmonic, from the vibrations of 16 atoms at and around the reacting bonds, with all the others held. Each is for r²SCAN+rVV10's own states, and needn't suit a method whose value is between others. DFT's are from central differences of 0.03 Å, which soften the turning of an X–H, so that a free H₂'s or HF's reads up to about 200i cm⁻¹. "}, "known_errors": ["This sort of step missed our check against measurements. Against 4 measured apparent activation energies, of silanes with silica's OH and of water with Al–CH₃, with zero-point terms added, r²SCAN+rVV10 was off by 0.27 eV on average (31% of their mean size), and too low in 2. On the same structures the error was 0.26 eV (30%) in HSE06-D3(BJ), 0.28 eV (33%) in rev-vdW-DF2, 0.48 eV (56%) in RPBE. Of 5 differences over 0.3 eV between those cases, r²SCAN+rVV10 had the right sign in 3, and was off by 0.45 eV (55%) on average. One reference was measured in supercritical CO₂, and one is our slope through two measured rates. No barrier of a metal precursor, or on a nitride, was checked. As a rough test of energies, one molecule's ligand exchanges in r²SCAN+rVV10 released this share of a whole cycle's measured heat, which includes the film's condensation: 72% for Al₂O₃. These checks, and any counts of repeated searches, are from calculations in our DFT code, another code. On our DFT code's structures for 81 cases, VASP's barriers and energies differed from that code's by a mean 0.016 eV in r²SCAN+rVV10 (1.4% of their mean size), by 0.009 eV or less in HSE06-D3(BJ) and RPBE (under 1%), and by 0.031 eV in rev-vdW-DF2 (3%). In the 38 quickest of 64 cases that were repeated whole, r²SCAN+rVV10's values differed by a median 0.013 eV (1%). But three of those searches ended with another path or site, and had values up to fourfold, or 1.5 eV, apart.", "In 97 random steps of this kind, searched with one potential, a second search with twice the tries found a path more than 0.1 eV lower, or one with no barrier, in 16, where barriers averaged 0.9 eV. Three slower ones hadn't ended, and neither search can find a mechanism that wasn't among its routes.", "In our DFT code, a finer k-mesh moved barriers and reaction energies by under 0.01 eV on average (under 1%), and by 0.17 eV at most.", "Energies are electronic ones, extrapolated to no smearing, with no zero-point, thermal or entropy terms and no spin–orbit coupling. They hold for this slab and coverage, and the slab's size wasn't varied for this case."], "reacting_bonds": {"site_and_mechanism": "at an OH bonded to one Si, with that group's own hydrogen", "bonds_to_form": ["H102–N118", "Si113–O98"], "bonds_to_break": ["O98–H102"], "bonds_free_to_break_or_stay": ["Si113–N118"]}, "outcome": "One saddle was found on the path. The path's largest rise is from the path's end to the products apart.", "values": [{"quantity": "barrier", "definition": "The energy of the saddle less that of the path's start.", "eV": {"r²SCAN+rVV10": 0.31, "CCSD(T) on a cluster": 0.33, "HSE06-D3(BJ)": 0.36, "rev-vdW-DF2": 0.27, "RPBE": 0.54, "ωB97M-V on a cluster": 0.3}, "agreement": "The slab's 3 methods with dispersion span 0.09 eV, or 29% of r²SCAN+rVV10's value.", "zero_point_term_to_add_eV": {"r²SCAN+rVV10": 0.08}}, {"quantity": "saddle's energy from the gas", "definition": "The energy of the saddle less that of the reactants apart. It's negative where the saddle lies below the gas's level.", "eV": {"r²SCAN+rVV10": -0.42, "CCSD(T) on a cluster": -0.4, "HSE06-D3(BJ)": -0.39, "rev-vdW-DF2": -0.45, "RPBE": 0.39, "ωB97M-V on a cluster": -0.41}, "agreement": "The slab's 3 methods with dispersion agree on the sign, and span 0.06 eV, or 14% of r²SCAN+rVV10's value. RPBE, without dispersion, has the opposite sign to r²SCAN+rVV10.", "zero_point_term_to_add_eV": {"r²SCAN+rVV10": 0.11}}, {"quantity": "reverse barrier", "definition": "The energy of the saddle less that of the path's end.", "eV": {"r²SCAN+rVV10": 0.94, "CCSD(T) on a cluster": 1.04, "HSE06-D3(BJ)": 1.01, "rev-vdW-DF2": 0.77, "RPBE": 0.8, "ωB97M-V on a cluster": 1.01}, "agreement": "The slab's 3 methods with dispersion span 0.24 eV, or 26% of r²SCAN+rVV10's value.", "zero_point_term_to_add_eV": {"r²SCAN+rVV10": -0.03}}, {"quantity": "largest rise", "definition": "Each method's own largest rise from one state to a later one, between the reactants and the products, among the states that it calculated. In r²SCAN+rVV10 it's from the path's end to the products apart.", "eV": {"r²SCAN+rVV10": 0.78, "CCSD(T) on a cluster": 0.72, "HSE06-D3(BJ)": 0.75, "rev-vdW-DF2": 0.7, "RPBE": 0.54, "ωB97M-V on a cluster": 0.74}, "agreement": "The slab's 3 methods with dispersion span 0.08 eV, or 10% of r²SCAN+rVV10's value.", "zero_point_term_to_add_eV": {"r²SCAN+rVV10": -0.11}}, {"quantity": "adsorption energy", "definition": "The energy of the path's start less that of the reactants apart. It's negative where the gas binds, before it reacts. Only places near the reacting sites were searched.", "eV": {"r²SCAN+rVV10": -0.73, "CCSD(T) on a cluster": -0.73, "HSE06-D3(BJ)": -0.76, "rev-vdW-DF2": -0.73, "RPBE": -0.15, "ωB97M-V on a cluster": -0.71}, "agreement": "The slab's 3 methods with dispersion agree on the sign, and span 0.03 eV, or 4% of r²SCAN+rVV10's value. RPBE, without dispersion, has the same sign as r²SCAN+rVV10.", "zero_point_term_to_add_eV": {"r²SCAN+rVV10": 0.03}}, {"quantity": "reaction energy", "definition": "The energy of the products apart less that of the reactants apart. It's negative where the step releases energy. The surface after was relaxed from this path's end, and may not be in its lowest form.", "eV": {"r²SCAN+rVV10": -0.58, "CCSD(T) on a cluster": -0.71, "HSE06-D3(BJ)": -0.66, "rev-vdW-DF2": -0.52, "RPBE": -0.56, "ωB97M-V on a cluster": -0.68}, "agreement": "The slab's 3 methods with dispersion agree on the sign, and span 0.14 eV, or 24% of r²SCAN+rVV10's value. RPBE, without dispersion, has the same sign as r²SCAN+rVV10.", "zero_point_term_to_add_eV": {"r²SCAN+rVV10": 0.03}}, {"quantity": "reaction energy to the lowest product found", "definition": "The same equation's energy, to the lowest product of a separate search over sites and conformers, which a learned potential proposed and DFT relaxed. No path to that product was calculated. This case's series take this value. Its route or site, before it relaxed: at an OH bonded to one Si, with that group's own hydrogen. In it O98 is bonded to Si74 and Si113; Si113 is bonded to H116, H114, H115 and O98. It's the lower of the two in r²SCAN+rVV10, but in RPBE the product of the plain reaction energy lies lower.", "eV": {"r²SCAN+rVV10": -0.65, "HSE06-D3(BJ)": -0.7, "rev-vdW-DF2": -0.59, "RPBE": -0.52}, "agreement": "The slab's 3 methods with dispersion agree on the sign, and span 0.11 eV, or 17% of r²SCAN+rVV10's value. RPBE, without dispersion, has the same sign as r²SCAN+rVV10."}, {"quantity": "reaction energy before anything leaves", "definition": "The energy of the path's end less that of the reactants apart.", "eV": {"r²SCAN+rVV10": -1.36, "CCSD(T) on a cluster": -1.44, "HSE06-D3(BJ)": -1.41, "rev-vdW-DF2": -1.22, "RPBE": -0.41, "ωB97M-V on a cluster": -1.43}, "agreement": "The slab's 3 methods with dispersion agree on the sign, and span 0.19 eV, or 14% of r²SCAN+rVV10's value. RPBE, without dispersion, has the same sign as r²SCAN+rVV10.", "zero_point_term_to_add_eV": {"r²SCAN+rVV10": 0.14}}, {"quantity": "desorption energy of what leaves", "definition": "The energy of the products apart less that of the path's end. It includes the surface's relaxation afterwards, and no barrier to it was searched for.", "eV": {"r²SCAN+rVV10": 0.78, "CCSD(T) on a cluster": 0.72, "HSE06-D3(BJ)": 0.75, "rev-vdW-DF2": 0.7, "RPBE": -0.14, "ωB97M-V on a cluster": 0.74}, "agreement": "The slab's 3 methods with dispersion agree on the sign, and span 0.08 eV, or 10% of r²SCAN+rVV10's value. RPBE, without dispersion, has the opposite sign to r²SCAN+rVV10.", "zero_point_term_to_add_eV": {"r²SCAN+rVV10": -0.11}}], "rate_constants": {"about": "log₁₀ of rates in s⁻¹ over one saddle at one site, by harmonic transition-state theory. Each takes its method's energies, and r²SCAN+rVV10's quantum vibrations of the atoms that the zero-point terms cover, with those under 50 cm⁻¹ raised to that. The spread is that of the methods with dispersion. It isn't the whole error, since tunnelling, other paths, anharmonic motion and the other atoms' entropy are left out. None is given where a barrier is too low for the theory, or from a molecule that the method binds by under 3kT. They haven't been checked against measurements, and aren't rates of growth or etching.", "tables": [{"of": "From the gas over the saddle. It's for a free site and an ideal gas at 1 Torr, and holds while adsorbed molecules mostly desorb again. None is given where they would mostly fill the site.", "rates": [{"celsius": 100, "log10_per_second": {"r²SCAN+rVV10": 3.8, "CCSD(T) on a cluster": 3.5, "HSE06-D3(BJ)": 3.5, "rev-vdW-DF2": 4.3, "RPBE": -7.1, "ωB97M-V on a cluster": 3.7}, "spread_in_decades": 0.8}, {"celsius": 200, "log10_per_second": {"r²SCAN+rVV10": 3.0, "CCSD(T) on a cluster": 2.7, "HSE06-D3(BJ)": 2.7, "rev-vdW-DF2": 3.3, "RPBE": -5.7, "ωB97M-V on a cluster": 2.9}, "spread_in_decades": 0.6}, {"celsius": 300, "log10_per_second": {"r²SCAN+rVV10": 2.5, "CCSD(T) on a cluster": 2.3, "HSE06-D3(BJ)": 2.2, "rev-vdW-DF2": 2.8, "RPBE": -4.7, "ωB97M-V on a cluster": 2.4}, "spread_in_decades": 0.6}, {"celsius": 400, "log10_per_second": {"r²SCAN+rVV10": 2.1, "CCSD(T) on a cluster": 1.9, "HSE06-D3(BJ)": 1.9, "rev-vdW-DF2": 2.4, "RPBE": -4.0, "ωB97M-V on a cluster": 2.0}, "spread_in_decades": 0.5}]}, {"of": "From the path's start over the saddle. The molecule can desorb instead, so this doesn't rank gases by how readily they react. Another stretch of the step rises by more than this barrier, so the whole step can be slower.", "rates": [{"celsius": 100, "log10_per_second": {"r²SCAN+rVV10": 6.2, "CCSD(T) on a cluster": 5.9, "HSE06-D3(BJ)": 5.5, "rev-vdW-DF2": 6.7, "RPBE": 3.0, "ωB97M-V on a cluster": 6.3}, "spread_in_decades": 1.2}, {"celsius": 200, "log10_per_second": {"r²SCAN+rVV10": 7.3, "CCSD(T) on a cluster": 7.0, "HSE06-D3(BJ)": 6.7, "rev-vdW-DF2": 7.7, "RPBE": 4.8, "ωB97M-V on a cluster": 7.3}, "spread_in_decades": 1.0}, {"celsius": 300, "log10_per_second": {"r²SCAN+rVV10": 8.0, "CCSD(T) on a cluster": 7.8, "HSE06-D3(BJ)": 7.5, "rev-vdW-DF2": 8.3, "RPBE": null, "ωB97M-V on a cluster": 8.0}, "spread_in_decades": 0.8}, {"celsius": 400, "log10_per_second": {"r²SCAN+rVV10": 8.5, "CCSD(T) on a cluster": 8.3, "HSE06-D3(BJ)": 8.1, "rev-vdW-DF2": 8.7, "RPBE": null, "ωB97M-V on a cluster": 8.5}, "spread_in_decades": 0.6}]}, {"of": "Backwards from the path's end over the saddle. The molecule can desorb instead, so this doesn't rank gases by how readily they react.", "rates": [{"celsius": 100, "log10_per_second": {"r²SCAN+rVV10": 0.2, "CCSD(T) on a cluster": -1.1, "HSE06-D3(BJ)": -0.7, "rev-vdW-DF2": 2.5, "RPBE": null, "ωB97M-V on a cluster": -0.8}, "spread_in_decades": 3.6}, {"celsius": 200, "log10_per_second": {"r²SCAN+rVV10": 2.9, "CCSD(T) on a cluster": 1.8, "HSE06-D3(BJ)": 2.1, "rev-vdW-DF2": 4.7, "RPBE": null, "ωB97M-V on a cluster": 2.1}, "spread_in_decades": 2.9}, {"celsius": 300, "log10_per_second": {"r²SCAN+rVV10": 4.6, "CCSD(T) on a cluster": 3.7, "HSE06-D3(BJ)": 4.0, "rev-vdW-DF2": 6.1, "RPBE": null, "ωB97M-V on a cluster": 4.0}, "spread_in_decades": 2.4}, {"celsius": 400, "log10_per_second": {"r²SCAN+rVV10": 5.8, "CCSD(T) on a cluster": 5.1, "HSE06-D3(BJ)": 5.3, "rev-vdW-DF2": 7.1, "RPBE": null, "ωB97M-V on a cluster": 5.3}, "spread_in_decades": 2.0}]}]}, "notes": ["HSE06-D3(BJ)'s exact exchange is on VASP's coarser grid (PRECFOCK = Fast). "], "states": {"about": "All of these are r²SCAN+rVV10's, unless a key names another method. An atom's number is its place in the cell, and a bonded neighbour is any atom within about 1.3 times the sum of the covalent radii, which at a saddle can be a mere contact. Energies count from the surface before the step, with any arriving gas far away. An imaginary wavenumber is from DFT's curvature along a direction that the optimiser's model gave, so its size is roughly a lower limit. Stiff vibrations are the harmonic ones above 1300 cm⁻¹, of the atoms around the reacting bonds alone. A slab's gap and edges are those of the whole thin slab at its k-points, surface states and underside included, so they aren't the material's own. Where a molecule has no bound empty level, its LUMO is a state of its box. The dipole is the whole cell's, and is positive where its positive end is on top. Bader's charges are from VASP's smooth valence density, in basins that critic2 found, and in tests lay up to 0.23 e from those of our DFT code (about 6% of Si's, and 10% of H's). ", "in_order": [{"state": "the surface before the step", "is": "a minimum", "lengths_Å": {"O98–H102": 0.97}, "stiff_vibrations_per_cm": [3705], "bonded_neighbours_Å": {"O98": "H102 0.97, Si74 1.63", "H102": "O98 0.97"}, "bader_charges_e": {"O98": -1.49, "H102": 0.69}, "gap_eV": {"r²SCAN+rVV10": 6.71, "HSE06-D3(BJ)": 7.75}, "band_edges_from_the_vacuum_eV": {"r²SCAN+rVV10": {"highest_filled": -8.31, "lowest_empty": -1.59}, "HSE06-D3(BJ)": {"highest_filled": -9.19, "lowest_empty": -1.44}}, "dipole_e_Å": -0.1}, {"state": "the arriving gas", "is": "a molecule of SiC₂H₉N", "lengths_Å": {"Si113–N118": 1.72}, "bonded_neighbours_Å": {"Si113": "H114 1.48, H115 1.48, H116 1.49, N118 1.72", "N118": "C117 1.45, C119 1.45, Si113 1.72"}, "bader_charges_e": {"Si113": 2.73, "N118": -1.55}, "homo_lumo_gap_eV": {"r²SCAN+rVV10": 5.1, "HSE06-D3(BJ)": 5.5}}, {"state": "the path's start", "is": "a minimum", "energy_eV": -0.73, "lengths_Å": {"H102–N118": 1.64, "Si113–O98": 3.5, "O98–H102": 1.03, "Si113–N118": 1.75}, "bonded_neighbours_Å": {"O98": "H102 1.03, Si74 1.62", "H102": "O98 1.03", "Si113": "H115 1.48, H114 1.48, H116 1.49, N118 1.75", "N118": "C119 1.47, C117 1.47, Si113 1.75"}, "bader_charges_e": {"O98": -1.52, "H102": 0.66, "Si113": 2.7, "N118": -1.51, "sum over the atoms from the gas": 0.1}, "gap_eV": {"r²SCAN+rVV10": 5.23, "HSE06-D3(BJ)": 6.07}, "dipole_e_Å": 0.2}, {"state": "the saddle", "is": "a saddle", "energy_eV": -0.42, "lengths_Å": {"H102–N118": 1.05, "Si113–O98": 2.61, "O98–H102": 1.77, "Si113–N118": 1.84}, "angles_deg": {"O98–H102–N118": 134, "Si113–N118–H102": 97, "H102–O98–Si113": 58, "N118–Si113–O98": 70}, "bonded_neighbours_Å": {"O98": "Si74 1.59", "H102": "N118 1.05", "Si113": "H115 1.47, H114 1.47, H116 1.49, N118 1.84", "N118": "H102 1.05, C119 1.49, C117 1.49, Si113 1.84"}, "bader_charges_e": {"O98": -1.56, "H102": 0.55, "Si113": 2.69, "N118": -1.46}, "gap_eV": {"r²SCAN+rVV10": 5.81, "HSE06-D3(BJ)": 6.74}, "dipole_e_Å": 0.57}, {"state": "the path's end", "is": "a minimum", "energy_eV": -1.36, "lengths_Å": {"H102–N118": 1.02, "Si113–O98": 1.66, "O98–H102": 2.75, "Si113–N118": 2.14}, "bonded_neighbours_Å": {"O98": "Si74 1.59, Si113 1.66", "H102": "N118 1.02", "Si113": "H114 1.49, H116 1.49, H115 1.56, O98 1.66, N118 2.14", "N118": "H102 1.02, C119 1.47, C117 1.47, Si113 2.14"}, "bader_charges_e": {"O98": -1.65, "H102": 0.46, "Si113": 2.83, "N118": -1.27}, "gap_eV": {"r²SCAN+rVV10": 5.32, "HSE06-D3(BJ)": 6.07}, "dipole_e_Å": 0.17}, {"state": "the surface after the step", "is": "a minimum", "lengths_Å": {"Si113–O98": 1.64}, "stiff_vibrations_per_cm": [2210, 2231, 2237], "bonded_neighbours_Å": {"O98": "Si74 1.61, Si113 1.64", "Si113": "H116 1.48, H114 1.48, H115 1.48, O98 1.64"}, "bader_charges_e": {"O98": -1.64, "Si113": 2.78}, "gap_eV": {"r²SCAN+rVV10": 6.5, "HSE06-D3(BJ)": 7.57}, "band_edges_from_the_vacuum_eV": {"r²SCAN+rVV10": {"highest_filled": -7.95, "lowest_empty": -1.44}, "HSE06-D3(BJ)": {"highest_filled": -8.87, "lowest_empty": -1.29}}, "dipole_e_Å": 0.11}, {"state": "the leaving gas", "is": "a molecule of C₂H₇N", "lengths_Å": {"H102–N118": 1.01}, "bonded_neighbours_Å": {"H102": "N118 1.01", "N118": "H102 1.01, C117 1.45, C119 1.45"}, "bader_charges_e": {"H102": 0.4, "N118": -1.14}, "homo_lumo_gap_eV": {"r²SCAN+rVV10": 5.13, "HSE06-D3(BJ)": 5.61}}]}, "structures": {"about": "Positions in Å of the reacting groups and the atoms that hold them, with the vacuum along +z. The slab is periodic in its plane, so two bonded atoms may be printed a cell apart. The minima and saddles are r²SCAN+rVV10's.", "the path's start": "Si74 1.22 10.63 12.37; O98 1.37 11.39 13.80; H102 0.83 10.98 14.58; Si113 1.05 10.39 17.14; H114 1.47 11.80 17.33; H115 2.21 9.54 16.78; H116 0.43 9.88 18.40; C117 -0.46 9.00 15.37; N118 -0.06 10.35 15.80; C119 -1.23 11.24 15.92; H120 -0.99 9.05 14.41; H121 -1.14 8.52 16.09; H122 0.42 8.37 15.24; H123 -1.75 11.30 14.96; H124 -1.95 10.87 16.67; H125 -0.91 12.24 16.21", "the saddle": "Si74 1.26 10.71 12.41; O98 1.37 11.47 13.81; H102 -0.17 10.90 14.47; Si113 1.06 10.91 16.33; H114 1.28 12.36 16.31; H115 2.17 10.03 15.92; H116 0.63 10.51 17.70; C117 -0.66 9.03 15.25; N118 -0.47 10.50 15.39; C119 -1.69 11.18 15.90; H120 -1.55 8.83 14.67; H121 -0.77 8.59 16.25; H122 0.21 8.60 14.75; H123 -2.52 10.93 15.24; H124 -1.90 10.84 16.91; H125 -1.53 12.26 15.89", "the path's end": "Si74 1.23 10.54 12.38; O98 1.26 11.08 13.88; H102 -1.31 10.29 14.45; Si113 0.79 11.65 15.36; H114 -0.35 12.60 15.46; H115 1.92 12.71 15.43; H116 1.18 10.91 16.59; C117 -0.27 8.80 15.34; N118 -0.78 10.18 15.32; C119 -1.72 10.42 16.42; H120 -1.09 8.08 15.27; H121 0.26 8.64 16.28; H122 0.41 8.64 14.52; H123 -2.52 9.67 16.42; H124 -1.17 10.37 17.37; H125 -2.15 11.42 16.32"}, "run_times": ["search for the step's paths with the learned potential PET-MAD and D3(BJ) (125 atoms): 2,244 s on 16 vCPUs (Intel Xeon).", "first guesses at the step's saddles with the learned potential PET-MAD and D3(BJ) (125 atoms): 432 s on 16 vCPUs (AMD EPYC).", "searches for saddles and their ends with a learned potential, and not DFT, 3 runs (125 atoms): 48 to 140 s each on one shared H100.", "relaxations with a learned potential, and not DFT, 2 runs (115 to 125 atoms): 35 to 47 s each on one shared H100.", "checks of the proposed structures with the learned potential PET-MAD and D3(BJ), 2 runs (125 atoms): 56 to 310 s each on 8 vCPUs (AMD EPYC).", "search for the lowest product with the learned potential PET-MAD and D3(BJ) (125 atoms): 646 s on 16 vCPUs (AMD EPYC).", "single points of a molecule or a capped cluster in HSE06-D3(BJ), ωB97M-V, r²SCAN+rVV10, in a triple-zeta basis, in PySCF, 7 runs (6 to 19 atoms): 25 to 94 s each on 8 vCPUs (AMD EPYC, Intel Xeon).", "CCSD(T) of a molecule or a capped cluster in a triple-zeta basis, with MP2 in a quadruple-zeta one, in PySCF, 7 runs (6 to 19 atoms): 12 to 214 s each on 8 vCPUs (AMD EPYC, Intel Xeon)."]}